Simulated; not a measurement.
{"material": "amorphous Hf₆₈Lu₃₂ oxynitride with 50% N", "nominal_atomic_percent": {"Hf": 27.51, "Lu": 12.94, "N": 29.77, "O": 29.77}, "how_its_cells_were_made": "The learned potential PET-MAD-S 1.6 cooled 6 melts of about 100 atoms (starting temperature 4300 to 4500 K) at 96 to 890 K/ps, with its pressure corrected to DFT's, to 45% of their starting temperature, and then to 300 K in a few ps. VASP, in r²SCAN+rVV10 without spin, then relaxed each glass's atoms and volume at 0 K. Springs kept the hot anions from pairing. So fast a quench leaves more disorder than a real glass has, and the composition may really crystallise or unmix.", "cell": "Number 4 of 6. One cell's values scatter about the glass's.", "atoms_in_the_cell": {"Hf": 29, "Lu": 13, "N": 31, "O": 31}, "structure": {"method": "A learned potential's quench, last relaxed in r²SCAN+rVV10 by our DFT code.", "cubic_cell_side_angstrom": 11.157, "positions_angstrom": {"Hf": [[1.27, 7.83, 5.55], [6.56, 9.91, 3.99], [7.66, 1.45, 10.41], [5.56, 4.54, 3.57], [4.4, 3.95, 0.86], [1.19, 4.91, 1.38], [9.45, 0.37, 7.95], [2.86, 10.14, 2.79], [2.08, 2.07, 7.35], [0.2, 5.31, 7.75], [7.51, 7.13, 1.98], [2.26, 7.95, 0.4], [0.39, 8.43, 8.65], [4.18, 7.23, 3.31], [9.1, 1.94, 4.93], [8.62, 0.19, 2.37], [2.69, 2.4, 3.67], [8.73, 5.31, 4.85], [8.46, 3.56, 7.79], [5.29, 9.93, 0.44], [0.49, 0.02, 4.93], [3.53, 8.65, 8.85], [4.75, 0.87, 9.13], [5.56, 3.96, 8.26], [8.64, 6.78, 8.17], [1.36, 0.05, 10.25], [8.62, 9.24, 10.84], [10.87, 3.17, 10.01], [8.16, 3.98, 1.78]], "Lu": [[9.12, 8.5, 5.47], [5.85, 6.9, 6.52], [6.11, 6.49, 10.25], [3.63, 10.02, 5.99], [9.99, 6.24, 11.01], [0.31, 4.32, 4.72], [3.42, 4.59, 5.94], [6.64, 9.75, 7.86], [5.51, 1.37, 2.33], [2.87, 5.36, 9.38], [6.0, 1.78, 5.86], [10.8, 8.67, 2.44], [10.88, 2.22, 2.04]], "N": [[1.85, 9.21, 10.03], [10.15, 0.77, 3.61], [6.17, 3.41, 1.83], [11.15, 9.23, 4.69], [1.03, 6.54, 9.23], [9.7, 5.02, 8.94], [8.0, 10.77, 9.6], [4.66, 2.87, 4.41], [4.92, 10.01, 9.57], [7.31, 0.87, 4.14], [9.31, 2.17, 9.17], [1.13, 3.63, 8.5], [2.83, 8.5, 4.29], [9.4, 3.52, 3.56], [9.78, 3.97, 6.26], [8.04, 6.66, 6.22], [1.22, 3.62, 2.9], [1.88, 3.04, 5.53], [2.72, 0.99, 9.17], [4.2, 5.47, 2.18], [9.64, 8.03, 9.64], [1.83, 0.58, 3.46], [7.44, 5.48, 3.26], [6.42, 2.29, 8.93], [10.56, 4.2, 0.65], [4.74, 6.01, 4.85], [3.84, 7.2, 10.21], [0.75, 6.89, 1.33], [7.74, 5.69, 0.5], [8.54, 1.86, 1.16], [1.97, 8.71, 7.19]], "O": [[11.12, 10.77, 8.89], [2.47, 4.32, 0.02], [5.72, 0.88, 11.07], [6.74, 9.04, 5.72], [3.62, 2.4, 1.8], [6.69, 10.59, 1.86], [10.55, 7.33, 7.1], [6.66, 3.82, 6.44], [4.73, 8.6, 7.19], [1.49, 5.76, 5.96], [4.29, 5.59, 7.64], [7.13, 5.25, 8.56], [3.88, 8.52, 1.54], [10.57, 1.05, 6.34], [6.76, 8.35, 0.31], [0.43, 1.61, 0.02], [6.89, 7.76, 8.64], [5.98, 8.1, 3.1], [2.1, 0.31, 6.3], [4.93, 4.58, 10.13], [9.26, 7.73, 1.3], [3.98, 2.86, 7.43], [4.65, 10.68, 4.1], [8.48, 9.22, 3.46], [10.28, 6.43, 4.37], [3.99, 11.04, 1.44], [8.1, 1.6, 6.78], [5.17, 0.21, 7.14], [9.73, 10.22, 1.05], [1.39, 9.58, 1.52], [8.82, 9.81, 7.14]]}}, "density": {"method": "The volume that VASP's r²SCAN+rVV10 gave after the learned potential's quench.", "known_error": "It was 4% from the measured density (root mean square) in 45 oxide glasses and dense films.", "g_per_cm3": 10.0}, "thermal_conductivity": {"method": "Calculated by the harmonic theory of Allen and Feldman, in r²SCAN+rVV10 without spin, by our plane-wave PAW DFT code. That relaxed the cell's atoms again at its volume, to 0.003 eV/Å, and found its force constants by perturbation theory, at 500 eV and Γ. They were interpolated to 4×4×4 wavevectors, with the long-ranged forces of the Born charges. A mode's diffusivity sums its couplings to the others by the heat flux, and we gave that sum's delta function a Gaussian's standard deviation of 1 meV, which is four spacings of the lower half of the modes. The modes have Bose–Einstein statistics, and the structure is frozen at every temperature. Anharmonicity, the long free paths of sound waves, any electrons' heat and a film's interfaces are left out.", "known_error": "It usually reads low, and it failed its check on films. For about 55 bulk oxide glasses at room temperature, it gave a median 0.8 of the measured value, and 0.65 to 1.1 for eight in ten. About a quarter of those were measured as diffusivities, which we multiplied by our own heat capacities. For 19 oxide and nitride films the median was 0.8 too, but that range was 0.5 to 1.6, and it predicted the changes between one laboratory's films no better than assuming none. In–Zn and In–Ga–Zn oxides read 0.45 to 0.75, and no oxide of Hf or Zr could be checked. Other temperatures are nearly unchecked, and the cold values can be much lower still, as Si₃N₄'s was at 100 K.", "at_300_k_w_per_m_k": 0.743, "along_x_y_and_z_at_300_k_w_per_m_k": [0.753, 0.755, 0.72], "by_temperature_w_per_m_k": {"100 K": 0.399, "150 K": 0.522, "200 K": 0.618, "250 K": 0.69, "300 K": 0.743, "400 K": 0.809, "500 K": 0.847, "600 K": 0.87}}, "dielectric_response": {"method": "Perturbation theory in r²SCAN+rVV10 by our DFT code, on a shifted 2×2×2 mesh, with the ions' part from the harmonic modes at Γ. One soft mode can dominate that part in a cell.", "known_error": "These weren't themselves checked against measurements. In 356 oxide cells both constants were a median 2% above those of a method in VASP, whose static constant erred by about 25% against measured oxides. That one was 1.6 to 1.8 times too high for five of nine films with much La or Zr, and only 0.4 to 0.6 of the four highest measured constants, those of Nb₂O₅, SrTa₂O₆, LaLuO₃ and a bismuth borate.", "electronic_dielectric_constant": 5.73, "static_dielectric_constant": 22.4, "mean_born_charges_e": {"Hf": 4.66, "Lu": 3.69, "N": -3.23, "O": -2.67}}, "notes_on_the_results": {"remarks": ["1 of the 6 melts showed Bragg peaks at first, and ended amorphous only when cooled again, faster."]}, "run_times": ["r²SCAN+rVV10 relaxation, perturbation theory with a field and Allen–Feldman sums in our DFT code (104 atoms): 1,136 s on 16 vCPUs (AMD EPYC)."]}